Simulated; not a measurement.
{"formula": "VMoSi", "space_group": "P-62m", "property": "plasma frequency and Fermi velocity", "method": {"name": "r²SCAN", "program": "The DFT code and BoltzTraP2 26.3.1", "known_error": "In our tests on 28 metals, its plasma frequencies missed the measured ones by 13% in the median and were mostly too high, most of all in the magnets Fe and FeSn, at 1.7 and 2.6 times the measured."}, "notes": ["BoltzTraP2 interpolated the bands from 154 irreducible k-points. The sums over the Fermi surface are at 300 K, without spin–orbit coupling. The plasma frequency is Drude's, unscreened. All electrons are taken to have one mean free path λ, which isn't calculated. Correlations that make electrons heavier are left out."], "structure": {"cell": {"a": 6.635, "c": 3.228}, "sites": [["V", "3f", 0.2577, 0, 0], ["Mo", "3g", 0.6009, 0, 0.5], ["Si", "1b", 0, 0, 0.5], ["Si", "2c", "1/3", "2/3", 0]], "relaxed_in": "r²SCAN", "starting_structure": "a calculated one from the Alexandria database"}, "values": {"plasma_frequency_eV": 2.2, "rms_fermi_velocity_1e5_m_per_s": 3.04, "resistivity_times_mean_free_path_1e-16_ohm_m2": 32.3, "lowest_plasma_frequency_eV": 1.96, "highest_plasma_frequency_eV": 2.6, "resistivity_times_mean_free_path_along_best_axis_1e-16_ohm_m2": 22.7, "resistivity_times_mean_free_path_along_worst_axis_1e-16_ohm_m2": 41.1}, "ground_state": {"method": "r²SCAN", "program": "dft", "energy_above_hull_meV_per_atom": 97, "magnetic_order": "none"}, "notes_on_the_results": {"notes": ["The plasma frequency is 1.96 eV in the ab plane and 2.60 along c, with a root mean square of 2.20. On their own k-mesh, these sums have 0.27 states per eV and atom at the Fermi level.", "The resistivity times λ is 41.1 × 10⁻¹⁶ Ω m² in the ab plane and 22.7 along c, with a harmonic mean of 32.3."]}, "run_times": {"this_property": ["r²SCAN single point with band energies, 2 runs (9 atoms, 432 k-points): 12 s (bands at 64 k-points) and 15 s (bands at 154 k-points) on 4 vCPUs (AMD EPYC).", "r²SCAN single point with band energies (9 atoms, 432 k-points, bands at 320 k-points): 19 s on 16 vCPUs (Intel Xeon).", "BoltzTraP2, band interpolation and Boltzmann transport, 2 runs (9 atoms, 8 bands): 3 s (64 irreducible k-points) and 3 s (154 irreducible k-points) on 4 vCPUs (AMD EPYC).", "Together these used 7.3 vCPU-minutes."]}}